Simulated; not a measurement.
{"formula": "K5AuP2", "space_group": "P6_3/mmc", "property": "point defect", "of": {"defect": "Sr on K's site", "site": ["K", "4f", "1/3", "2/3", 0.049]}, "method": {"name": "r²SCAN+rVV10 supercell at one k-point, searched from several starting structures in PBEsol, corrected for its size, and set against HSE06's band edges", "program": "VASP 6.6.1, with our DFT code for the band edges and the permittivity, and pydefect 0.10.1 for the correction"}, "notes": ["Charges from +1 to −1 were calculated, in a supercell of 48 atoms whose images lie 9.7 Å apart. There, at one mean-value k-point, away from Γ, VASP relaxed 13 defect structures with PBEsol, and then, with r²SCAN+rVV10, the best at each charge that the defect held. A relaxation stops, often at its first step in the second functional, once it is predicted to gain under 4 meV more in the first or 8 meV in the second, and that gain is counted. One that runs out of steps may have up to 50 meV left. The size correction (after Kumagai and Oba) uses a static permittivity of 7.5 to 19.8 by axis. Of three sites it is on the one that is lowest at a charge of +1, by 0.14 and 0.70 eV in PBEsol. Its other charges were started only there, and on another site its levels may differ.", "Only the nearest neighbours are listed, so longer bonds may be left out."], "caution": "Some of these results are doubtful; see the notes after them.", "structure": {"cell": {"a": 5.597, "c": 18.645}, "sites": [["K", "2c", "1/3", "2/3", 0.25], ["K", "4e", 0, 0, 0.1466], ["K", "4f", "1/3", "2/3", 0.049], ["Au", "2d", "1/3", "2/3", 0.75], ["P", "4f", "1/3", "2/3", 0.6221]], "relaxed_in": "r²SCAN+rVV10", "starting_structure": "a measured one from the Crystallography Open Database"}, "values": {"host_band_gap_eV": 1.23, "stable_charges": [1, 0], "transition_levels": [{"charges": "+1/0", "above_valence_band_eV": 1.19, "below_conduction_band_eV": 0.04, "kind": "shallow donor"}], "formation_energy_with_fermi_level_at_valence_band_top_eV": {"+1": -0.4, "0": 0.78}, "formation_energy_with_fermi_level_in_mid_gap_eV": 0.21, "growth_for_these_energies": {"favours_the_defect": "most", "chemical_potentials_from_elements_at_0_K_eV": {"Sr": -1.19, "K": 0.0}, "in_equilibrium_with": ["elemental K", "solid K₂AuP from the Materials Project", "solid KSrP from OQMD"]}}, "ground_state": {"method": "r²SCAN+rVV10", "program": "our DFT code", "energy_above_hull_meV_per_atom": 0, "magnetic_order": "none"}, "notes_on_the_results": {"notes": ["Aligned by the mean electrostatic potential, HSE06's valence-band top lies 0.28 eV below r²SCAN+rVV10's, and its conduction-band bottom 0.13 eV above r²SCAN+rVV10's, whose gap is 0.83 eV with the supercell's settings. These values leave out spin–orbit coupling, which hardly changes the ground state's gap. Unless it is said below, a deep level stays put while those edges move, so its depth changes by that edge's shift.", "The level (+1/0) is shallow: no deeper state of its electron was found by a search that began in PBEsol, and a hydrogen-like model with a calculated band mass of 0.32 free-electron masses binds it by roughly 0.041 eV.", "At a charge of +1, it has 4 P at 2.98 to 3.20 Å and 7 K at 3.70 to 3.88 Å, where K had 4 P at 3.19 to 3.51 Å and 7 K at 3.71 to 3.75 Å.", "With the Fermi level at the valence-band top, the formation energy is 3.00 eV at a charge of −1. By these runs that charge is never stable, and in a larger cell the defect may not keep it.", "With the Fermi level less than 0.40 eV above the valence-band top its energy is below zero, so it would form until it had pushed the Fermi level back.", "The remaining notes are on the crystal's structure and ground state.", "At its size, the gap in r²SCAN+rVV10 is typically 20 to 40% too narrow, by our tests, and can be under half the real one."], "on_the_method": {"known_error": "Twenty donors' levels were 0.15 eV from measured ones on average, but the seven deeper than 0.1 eV were 0.4 off and the worst 1.4; formation energies were 0.5 eV off for Schottky and Frenkel pairs, nearly all in halides, and a like calculation of neutral oxygen vacancies was 0.8 eV off."}}, "run_times": {"this_property": ["Our DFT code, r²SCAN single point, 2 runs (16 atoms): 14 s (32 k-points) and 22 s (98 k-points) on 4 vCPUs (AMD EPYC).", "Our DFT code, r²SCAN single point with band energies (16 atoms, 72 k-points, bands at 47 k-points): 10 s on 16 vCPUs (AMD EPYC).", "Our DFT code, r²SCAN single point with band energies (16 atoms, 72 k-points, bands at 8 k-points): 22 s on 4 vCPUs (AMD EPYC).", "Our DFT code, HSE06 single point with band energies (16 atoms, 50 k-points, bands at 1 k-point): 73 s on 32 vCPUs (AMD EPYC).", "Our DFT code, r²SCAN single point with band energies (16 atoms, 54 k-points, bands at 4 k-points): 12 s on 4 vCPUs (AMD EPYC).", "Our DFT code, r²SCAN DFPT Γ-point phonons, permittivity and Born charges with their ground state (16 atoms, 72 k-points, further k-points of its own for the field's response): 91 s on 16 vCPUs (AMD EPYC).", "Our DFT code, r²SCAN DFPT Γ-point phonons with their ground state (16 atoms, 243 k-points): 1.7 min on 16 vCPUs (AMD EPYC).", "pydefect, finite-size charge corrections, 13 runs: 2 to 4 s each on 4 vCPUs, summing to 35 s.", "Its runs, timed or not, include those on the perfect crystal, and any on an element, but not those behind its hull of competing phases."]}}